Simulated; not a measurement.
{"formula": "Y6GeTe3Se2", "space_group": "C2/m", "property": "relaxed structure and formation energy", "method": {"name": "r²SCAN+rVV10", "program": "dft"}, "notes": ["A learned potential took the relaxation's first steps, and DFT finished it. No distortion of lower symmetry was looked for, except any that an order of spins or orbitals brings, so the crystal may be unstable against one.", "The values with spin–orbit coupling rest on a further run, with no atom moved. All the others leave it out.", "The hull is built from a list of measured and predicted phases of these elements, in the same method. Most of those were relaxed by a learned potential and then loosely by DFT, which in a few left the potential's cell as it was.", "In our tests the cohesive energies of 22 transition metals missed by 0.4 eV per atom on average, and a compound carries its elements' errors in proportion.", "The states at the Fermi level are averaged over about 0.1 eV.", "A label such as Y1 counts that element's sites, in the structure's order.", "The formation energy is relative to hcp Y (ferromagnetic in r²SCAN+rVV10, unlike the real metal; the moments lower that metal by about 40 meV per Y atom), diamond Ge, trigonal Te and trigonal Se.", "Our list of phases has no other structure of this formula, so none was compared."], "values": {"formation_energy_eV_per_atom": -1.726, "energy_above_hull_meV_per_atom": 3, "cohesive_energy_eV_per_atom": 5.31, "band_gap_eV": 0.0, "states_at_fermi_level_per_eV_per_atom": 0.38, "unenhanced_sommerfeld_coefficient_mJ_per_K2_per_mol_of_atoms": 0.89, "density_g_per_cm3": 5.96, "volume_Å3_per_atom": 26.64, "magnetic_order": "none", "formation_energy_with_spin_orbit_eV_per_atom": -1.721, "band_gap_with_spin_orbit_eV": 0.0, "states_at_fermi_level_with_spin_orbit_per_eV_per_atom": 0.38, "dimensions_of_bonding": 3, "is_polar": false, "nearest_neighbours_Å": {"Y–Ge": 2.81, "Y–Se": 2.89, "Y–Te": 3.1}, "neighbours": {"Y1": "1 Ge at 2.81 Å, 2 Se at 2.89 Å and 3 Te (2 at 3.12 and 1 at 3.16 Å)", "Y2": "1 Ge at 2.81 Å, 2 Se at 2.89 Å and 3 Te (1 at 3.10, 1 at 3.11 and 1 at 3.15 Å)", "Ge": "6 Y at 2.81 Å [octahedron, angles 87 to 93°]", "Te1": "6 Y (4 at 3.11 and 2 at 3.16 Å)", "Te2": "6 Y (2 at 3.10, 2 at 3.12 and 2 at 3.15 Å)", "Se": "6 Y at 2.89 Å"}, "shortest_distances_of_other_pairs_Å": {"Y–Y": 3.87}, "lowest_mixture_of_other_formulas": [{"formula": "Y4GeTe2Se", "space_group": "P2/m", "share_of_atoms": 0.667, "formation_energy_eV_per_atom": -1.668, "structure_is_from": "Alexandria"}, {"formula": "Y2TeSe", "space_group": "P6_3/mmc", "share_of_atoms": 0.333, "formation_energy_eV_per_atom": -1.85, "structure_is_by_analogy": true}], "energy_above_that_mixture_meV_per_atom": 3}, "structure": {"cell": {"a": 7.244, "b": 12.536, "c": 7.439, "beta": 108.85}, "sites": [["Y", "4i", 0.2516, 0, 0.7804], ["Y", "8j", 0.2348, 0.1627, 0.2178], ["Ge", "2a", 0, 0, 0], ["Te", "2d", 0, 0.5, 0.5], ["Te", "4h", 0, 0.1694, 0.5], ["Se", "4g", 0, 0.3338, 0]], "relaxed_in": "r²SCAN+rVV10", "before_relaxation": {"source": "a calculated one from the Alexandria database", "space_group": "C2/m", "cell": {"a": 7.288, "b": 12.612, "c": 7.491, "beta": 108.85}, "sites": [["Y", "4i", 0.2518, 0, 0.7807], ["Y", "8j", 0.2349, 0.1628, 0.2175], ["Ge", "2a", 0, 0, 0], ["Te", "2d", 0, 0.5, 0.5], ["Te", "4h", 0, 0.1691, 0.5], ["Se", "4g", 0, 0.3339, 0]]}}, "notes_on_the_results": {"notes": ["Through its 3 Te and 2 Se, each Y shares edges with 8 Y, and corners with 9 Y (Y–Se/Te–Y 82 to 180°). That count leaves out Ge.", "The relaxed crystal is itself among the listed phases, one from Alexandria.", "No lower state came from starting with parallel spins."], "on_the_method": {"known_error": "On compounds with a large volume per atom in our tests, it missed measured formation enthalpies by 0.06 eV per atom and volumes by 1.7% on average. Its competing phases and elements may have used any of our builds. Put on one zero, their energies agreed within 0.13 meV per atom in nine of ten, but about one magnetic run in fifty ended in another state."}}, "run_times": {"relaxation_and_ground_state": ["The learned potential PET-MAD, first guess at the structure, which DFT may not use (12 atoms): 13 s on 4 vCPUs (AMD EPYC).", "r²SCAN+rVV10 single point, 2 runs (12 atoms): 15 s (96 k-points, light settings) and 20 s (30 k-points, spin-polarised) on 4 vCPUs (AMD EPYC).", "r²SCAN+rVV10 single point, 3 runs (12 atoms): from 8 s (288 k-points) to 11 s (96 k-points, spin-polarised, light settings) on 16 vCPUs (AMD EPYC), summing to 27 s.", "r²SCAN+rVV10 relaxation (12 atoms, 5×5×5 k-mesh, 5 steps): 13 s on 16 vCPUs (AMD EPYC).", "r²SCAN+rVV10 single point with band energies (12 atoms, 160 k-points, bands at 241 k-points): 18 s on 16 vCPUs (AMD EPYC).", "r²SCAN+rVV10 single point with density of states (12 atoms, 63 k-points, 504-point k-mesh for the density of states): 16 s on 16 vCPUs (AMD EPYC).", "r²SCAN+rVV10+SOC single point with density of states (12 atoms, 63 k-points, 504-point k-mesh for the density of states): 54 s on 16 vCPUs (AMD EPYC).", "Together these used 37 vCPU-minutes."]}}